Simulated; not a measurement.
{"formula": "VSbO4", "space_group": "I4_1md", "property": "magnetocrystalline anisotropy and orbital moments", "method": {"name": "r²SCAN with spin–orbit coupling, in the projected form, by second variation, without the spins' canting", "program": "dft", "known_error": "Our tests hardly cover such a crystal, and so don't give its error. r²SCAN has no unique form for spins that can tilt. On 60 random magnets with small cells, in the DFT code but with older PAW data and coarser k-meshes, the spin–orbit part in its multicollinear form, which we trust less, differed from the projected form's by a median of 21%, and had the other sign for 6."}, "notes": ["These values belong to the calculated collinear order, which may well not be the real one, and another order would have others.", "The anisotropy is for 0 K, and includes the dipolar energy. We haven't tested the orbital moments against measurements.", "The remaining notes are on the crystal's structure and ground state.", "r²SCAN can choose the wrong magnetic order, or give one to a crystal that really has none."], "caution": "Some of these results are doubtful; see the notes after them.", "structure": {"cell": {"a": 6.517, "c": 6.215}, "sites": [["V", "4a", 0, 0, 0], ["Sb", "4a", 0, 0, 0.4862], ["O", "8b", 0, 0.1923, 0.7371], ["O", "8b", 0, 0.1983, 0.2463]], "relaxed_in": "r²SCAN", "starting_structure": "a calculated one from the Materials Project"}, "values": {"anisotropy_constant_MJ_per_m3": 0.013, "anisotropy_energy_meV_per_magnetic_atom": 0.0052, "easy_axis": "c", "direction_is_clear_of_the_known_error": false, "spin_magnetisation_T": 0.35, "orbital_moments_μB": {"spins along c": {"V": -0.025}, "spins along a": {"V": -0.029}}}, "ground_state": {"method": "r²SCAN", "program": "dft", "energy_above_hull_meV_per_atom": 0, "magnetic_order": "ferromagnetic"}, "notes_on_the_results": {"notes": ["These values may be far off, even in sign, since it is an insulator whose V has 2 of one spin's d orbitals, and none of the other's, over 80% full.", "Spin–orbit coupling is added to the collinear state by second variation. In r²SCAN the spin moments within atomic spheres are V 1.50 μB. Without spin–orbit coupling, and on a rough k-mesh, the gap is about 0.2 eV.", "The easy axis comes out as c. Spins at right angles to it, along a, cost 0.0052 meV per magnetic atom more, so K = 0.0127 MJ/m³, to within about 0.0066 from the k-points and their smearing. K is too near its error, so which direction is easier isn't settled.", "In meV per magnetic atom, the energy along a less that along c is made of +0.0068 from spin–orbit coupling in second variation and −0.0016 from the dipolar fields between the atoms (without a sample's shape). Half the change in each element's spin–orbit energy is V +0.0146, Sb −0.0069, O −0.0010. That splits what two elements cause together equally between them, and would add up to the first part if second order were exact.", "Orbital moments are means over a site's atoms, projected on orthogonalised (Löwdin) atomic orbitals, in second variation, and positive where parallel to the atom's spin.", "The anisotropy field 2|K|/M would be 0.090 T and the hardness 0.36, but no field, magnetic hardness or energy product is given as a value, since K's sign isn't settled.", "The dipolar part is summed over the spin density of the run without spin–orbit coupling. It leaves out each atom's field on itself, taking an atom to be all the points that lie nearest to it. With touching spheres as the atoms, it would be −0.0022 meV per magnetic atom, in place of −0.0016.", "In its projected form, r²SCAN sees the spin density only along the direction that is being tested, so a tilt of the spins away from that direction has no exchange field. Symmetry lets the spins cant when they lie along some of these directions. The projected form leaves out the energy of that canting, which can exceed the whole anisotropy, and reverse its sign. Second variation in the multicollinear form, which includes canting but can also give an ion a false anisotropy, above all one of spin ½, would make the whole energy along a less that along c +0.0152 meV per magnetic atom, in place of +0.0052.", "The finest k-mesh has 1,000 points, with a smearing of 0.05 eV. The directions are compared by their free energies at that smearing. The PAW data and the cutoff, of 594 eV, are the defaults of the DFT code.", "The remaining notes are on the crystal's structure and ground state.", "The gap depends on the magnetic order: on the k-points of the final runs in r²SCAN, an order with opposed spins at +2.3 meV per V has a gap about 0.3 eV wider than the given order's.", "Without a U, the gap in r²SCAN of a compound with moments on an open d shell can be several times too narrow."]}, "run_times": {"this_property": ["r²SCAN single point (12 atoms, 5×5×5 k-mesh, spin-polarised): 25 s on 4 vCPUs (Intel Xeon).", "NumPy and SciPy, dipolar sum over the spin density: 11 s on 4 vCPUs (Intel Xeon).", "r²SCAN single point with force-theorem magnetic anisotropy, continued from the converged state, 2 runs (12 atoms, 5×5×5 k-mesh, 10×10×10 k-mesh for the non-self-consistent bands, spin-polarised): 3.5 to 4.3 min each on 4 vCPUs (Intel Xeon).", "Together these used 34 vCPU-minutes."]}}